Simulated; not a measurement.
{"material": "amorphous Ta₅₁Si₂₆Ti₂₃ oxide", "nominal_atomic_percent": {"O": 69.28, "Si": 7.99, "Ta": 15.67, "Ti": 7.07}, "how_its_cells_were_made": "The learned potential PET-MAD-S 1.6 cooled 6 melts of about 102 atoms (starting temperature 4000 to 4500 K) at 88 to 99 K/ps, with its pressure corrected to DFT's, to 45% of their starting temperature, and then to 300 K in a few ps. VASP, in r²SCAN+rVV10 without spin, then relaxed each glass's atoms and volume at 0 K. Springs kept the hot anions from pairing. So fast a quench leaves more disorder than a real glass has, and the composition may really crystallise or unmix.", "cell": "Number 4 of 6. One cell's values scatter about the glass's.", "atoms_in_the_cell": {"O": 70, "Si": 8, "Ta": 16, "Ti": 7}, "structure": {"method": "A learned potential's quench, last relaxed in r²SCAN+rVV10 by our DFT code.", "cubic_cell_side_angstrom": 11.14, "positions_angstrom": {"O": [[3.83, 9.2, 0.88], [1.83, 7.65, 1.84], [4.63, 4.29, 1.35], [0.59, 4.52, 9.77], [8.51, 6.19, 3.27], [5.25, 6.22, 9.23], [9.98, 3.88, 3.79], [8.34, 1.31, 4.13], [4.94, 7.92, 3.1], [5.71, 7.59, 0.08], [1.22, 9.59, 3.64], [6.85, 9.79, 5.83], [9.09, 8.97, 7.01], [1.69, 4.05, 5.54], [5.72, 9.94, 10.14], [1.1, 9.57, 0.14], [8.96, 5.01, 10.11], [10.89, 9.24, 9.18], [0.15, 3.43, 7.48], [8.06, 0.41, 1.81], [4.94, 0.21, 4.93], [1.3, 1.99, 9.32], [9.45, 7.75, 10.59], [2.59, 7.37, 4.64], [9.34, 2.58, 6.24], [10.99, 10.78, 5.63], [0.42, 8.28, 6.69], [3.62, 4.39, 9.96], [7.88, 7.15, 5.97], [7.42, 8.42, 1.86], [5.73, 10.73, 2.14], [9.25, 4.04, 1.54], [7.49, 3.7, 4.88], [8.69, 9.81, 3.75], [3.43, 6.39, 0.34], [10.36, 5.46, 5.79], [3.46, 8.41, 9.45], [6.93, 3.2, 2.16], [3.98, 2.76, 4.95], [5.18, 6.6, 5.83], [10.36, 7.8, 4.4], [1.24, 6.84, 10.28], [4.92, 1.93, 2.88], [9.45, 10.81, 10.86], [6.93, 5.52, 0.96], [7.24, 0.75, 8.97], [5.22, 10.92, 7.53], [1.57, 4.17, 1.17], [0.43, 2.05, 4.68], [2.61, 0.74, 3.8], [10.12, 6.54, 8.17], [3.75, 4.32, 7.09], [10.28, 8.52, 1.76], [6.9, 1.37, 6.23], [3.41, 0.57, 9.3], [6.23, 4.14, 10.18], [6.58, 8.32, 7.98], [5.21, 2.41, 8.54], [5.43, 1.3, 0.01], [9.81, 0.29, 8.17], [10.49, 0.37, 2.82], [10.73, 5.89, 0.84], [6.0, 5.3, 3.84], [9.93, 2.62, 9.66], [7.85, 2.12, 0.0], [3.54, 5.07, 3.6], [2.66, 1.93, 7.03], [1.46, 10.91, 7.8], [6.47, 4.7, 7.22], [0.59, 5.82, 3.31]], "Si": [[7.52, 8.63, 6.72], [2.22, 1.08, 8.35], [8.02, 2.23, 5.43], [0.19, 3.13, 9.03], [5.99, 0.02, 6.14], [4.06, 1.3, 4.14], [2.94, 3.27, 6.15], [8.91, 0.16, 3.15]], "Ta": [[5.06, 4.23, 8.46], [10.07, 7.19, 6.38], [10.42, 6.27, 10.05], [1.11, 7.71, 3.55], [5.23, 5.58, 0.05], [8.96, 8.1, 2.92], [7.91, 4.04, 0.15], [5.29, 8.22, 9.41], [0.73, 0.25, 4.12], [5.55, 8.94, 1.68], [6.45, 1.38, 1.55], [8.92, 1.0, 9.66], [2.4, 8.25, 0.1], [10.97, 10.03, 7.47], [10.93, 3.59, 5.61], [5.31, 0.56, 9.32]], "Ti": [[8.31, 4.39, 3.19], [10.44, 9.29, 10.95], [6.66, 5.59, 5.66], [4.9, 3.98, 3.08], [2.15, 5.07, 10.86], [0.0, 4.71, 2.08], [4.23, 6.62, 4.25]]}}, "density": {"method": "The volume that VASP's r²SCAN+rVV10 gave after the learned potential's quench.", "known_error": "It was 4% from the measured density (root mean square) in 45 oxide glasses and dense films.", "g_per_cm3": 5.49}, "thermal_conductivity": {"method": "Calculated by the harmonic theory of Allen and Feldman, in r²SCAN+rVV10 without spin, by our plane-wave PAW DFT code. That relaxed the cell's atoms again at its volume, to 0.003 eV/Å, and found its force constants by perturbation theory, at 500 eV and Γ. They were interpolated to 4×4×4 wavevectors, with the long-ranged forces of the Born charges. A mode's diffusivity sums its couplings to the others by the heat flux, and we gave that sum's delta function a Gaussian's standard deviation of 1.2 meV, which is four spacings of the lower half of the modes. The modes have Bose–Einstein statistics, and the structure is frozen at every temperature. Anharmonicity, the long free paths of sound waves, any electrons' heat and a film's interfaces are left out.", "known_error": "It usually reads low, and it failed its check on films. For about 55 bulk oxide glasses at room temperature, it gave a median 0.8 of the measured value, and 0.65 to 1.1 for eight in ten. About a quarter of those were measured as diffusivities, which we multiplied by our own heat capacities. For 19 oxide and nitride films the median was 0.8 too, but that range was 0.5 to 1.6, and it predicted the changes between one laboratory's films no better than assuming none. In–Zn and In–Ga–Zn oxides read 0.45 to 0.75, and no oxide of Hf or Zr could be checked. Other temperatures are nearly unchecked, and the cold values can be much lower still, as Si₃N₄'s was at 100 K.", "at_300_k_w_per_m_k": 0.743, "along_x_y_and_z_at_300_k_w_per_m_k": [0.75, 0.786, 0.693], "by_temperature_w_per_m_k": {"100 K": 0.381, "150 K": 0.519, "200 K": 0.617, "250 K": 0.689, "300 K": 0.743, "400 K": 0.816, "500 K": 0.86, "600 K": 0.888}}, "dielectric_response": {"method": "Perturbation theory in r²SCAN+rVV10 by our DFT code, on a shifted 2×2×2 mesh, with the ions' part from the harmonic modes at Γ. One soft mode can dominate that part in a cell.", "known_error": "These weren't themselves checked against measurements. In 356 oxide cells both constants were a median 2% above those of a method in VASP, whose static constant erred by about 25% against measured oxides. That one was 1.6 to 1.8 times too high for five of nine films with much La or Zr, and only 0.4 to 0.6 of the four highest measured constants, those of Nb₂O₅, SrTa₂O₆, LaLuO₃ and a bismuth borate.", "electronic_dielectric_constant": 3.89, "static_dielectric_constant": 17.3, "mean_born_charges_e": {"O": -2.35, "Si": 3.8, "Ta": 6.36, "Ti": 4.58}}, "run_times": ["r²SCAN+rVV10 relaxation, perturbation theory with a field and Allen–Feldman sums in our DFT code (101 atoms): 596 s on 16 vCPUs (AMD EPYC)."]}